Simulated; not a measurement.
{"formula": "YW4O12", "space_group": "Fmmm", "property": "electric field gradients and quadrupole couplings", "method": {"name": "r²SCAN+U (U = 3 eV on W)", "program": "dft", "known_error": "In our tests on 74 crystals, none a known magnet or with a U, 83 quadrupole couplings lay typically 10% from the measured ones, but small ones can be far off, and in four salts with nearly degenerate d orbitals Fe's Mössbauer splittings were mostly 1.6 to 3 times too large."}, "notes": ["The gradients are for atoms at rest. Vzz is the tensor's principal value of largest size. A coupling is the size of eQVzz/h, for the isotope's tabulated quadrupole moment Q (Stone, IAEA, INDC(NDS)-0833, 2021). A site's number counts its element's sites in the structure's order.", "Spin–orbit coupling is left out, which can move the gradients at and beside W. In our tests it moved some heavy elements' by next to nothing, and Bi's in Bi₂Se₃ by over half.", "We haven't compared a gradient at W1 and W2 with measurement, so the known error doesn't cover it.", "The gradients are those of the magnetic state, whose order, uneven filling of the orbitals or slight distortion can give a site a gradient or an asymmetry that the structure's symmetry forbids. Where it makes a site's atoms differ, the largest is given. An NQR line leaves out the hyperfine field of that order, which would split it.", "The remaining notes are on the crystal's structure and ground state.", "The magnetic orders were compared without spin–orbit coupling, which is strong on W, and can change which is lowest.", "r²SCAN+U can choose the wrong magnetic order, or give one to a crystal that really has none.", "A U can give moments to a compound with one d electron that really has none, as it does the metal SrVO₃, and VO₂, whose ions really pair.", "With a U, an order of the d orbitals can distort a crystal far more than it really does."], "caution": "Some of these results are doubtful; see the notes after them.", "structure": {"cell": {"a": 7.446, "b": 10.74, "c": 11.007}, "sites": [["Y", "4a", 0, 0, 0], ["W", "8d", 0.25, 0, 0.25], ["W", "8e", 0.25, 0.25, 0], ["O", "8h", 0, 0.2889, 0], ["O", "8i", 0, 0, 0.2859], ["O", "32p", 0.1993, 0.1241, 0.1194]], "relaxed_in": "r²SCAN+U (U = 3 eV on W)", "starting_structure": "a calculated one from the Alexandria database"}, "values": {"sites": {"Y": {"Vzz_1e21_V_per_m2": -2.43, "asymmetry": 0.27}, "W1": {"Vzz_1e21_V_per_m2": -12.8, "asymmetry": 0.48}, "W2": {"Vzz_1e21_V_per_m2": -7.74, "asymmetry": 0.75}, "O1": {"Vzz_1e21_V_per_m2": 2.71, "asymmetry": 0.46, "Vzz_axis": "along a", "isotope": "17O", "quadrupole_coupling_size_MHz": 1.68, "highest_NQR_line_MHz": 0.485}, "O2": {"Vzz_1e21_V_per_m2": 1.42, "asymmetry": 0.48, "Vzz_axis": "along a (towards a neighbouring W)", "isotope": "17O", "quadrupole_coupling_size_MHz": 0.877, "highest_NQR_line_MHz": 0.252}, "O3": {"Vzz_1e21_V_per_m2": 4.19, "asymmetry": 0.5, "Vzz_axis": "towards a neighbouring W", "isotope": "17O", "quadrupole_coupling_size_MHz": 2.59, "highest_NQR_line_MHz": 0.745}}}, "ground_state": {"method": "r²SCAN+U", "program": "dft", "energy_above_hull_meV_per_atom": 45, "magnetic_order": "antiferromagnetic"}, "notes_on_the_results": {"notes": ["By Löwdin's projections, O1's p orbital along the axis of Vzz holds 1.59 electrons, and the two across it 1.65 each on average; O2's p orbital along the axis of Vzz holds 1.61 electrons, and the two across it 1.65 each on average; O3's p orbital along the axis of Vzz holds 1.59 electrons, and the two across it 1.69 each on average. These counts move charge from anions to cations, so they compare only between sites with like neighbours, and to about 0.03 electron. In our tests an imbalance of under 0.2 electron followed the gradient poorly.", "At Y, W1 and W2, a coarser mesh of k-points may change the gradient by up to a quarter, or by 0.04 × 10²¹ V/m² where it is small.", "The remaining notes are on the crystal's structure and ground state.", "The crystal's relaxation began in space group I4/mmm with 17 atoms in the primitive cell, and didn't keep that symmetry.", "The electrons with a U may settle in several states, and this is the lowest that a search found in this cell.", "The crystal comes out as a metal with its U, which suits insulators: a U favours moments, and an order of charges or orbitals that would open a gap can be missed."]}, "run_times": {"this_property": ["r²SCAN+U single point with electric field gradients, 2 runs (34 atoms, spin-polarised): 41 s (128 k-points) and 74 s (250 k-points) on 16 vCPUs (AMD EPYC).", "r²SCAN+U single point (34 atoms, 200 k-points, spin-polarised): 94 s on 16 vCPUs (Intel Xeon).", "Together these used 56 vCPU-minutes."]}}